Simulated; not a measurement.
{"formula": "Al2O3", "crystal": "Al2O3", "space_group": "R-3c", "property": "how much a point defect lowers the lattice thermal conductivity", "of": {"defect": "P on O's site", "site": "18e (0.3063, 0, 0.25)", "charge": -1, "unpaired_electrons": 0, "guest's_distance_from_that_site_in_r²SCAN_Å": 0.13, "masses_amu": {"P": 31.0, "O": 16.0}, "1e20_per_cm3_as_percent_of_the_atoms": 0.085}, "series": ["Defects on O's site in Al2O3, at a charge of −1, as scatterers of heat", "P on O's site in Al2O3, at each charge, as a scatterer of heat", "P on O's site in different crystals, at a charge of −1, as a scatterer of heat"], "method": {"programs": "VASP 6.6.1 for the forces, phono3py 4.13 for three-phonon scattering and the Boltzmann equation, FourPhonon 1.3 for four-phonon scattering, and our own scripts for the sum over the three lowest branches, isotope scattering (by Tamura's formula), relaxations, force constants and T-matrix", "steps": ["The defect's spin and starting structure were taken from a separate search of ours in VASP, among several structures. By that search's energies in r²SCAN, set against HSE06's band edges, this is its stable charge for Fermi levels from 4.6 to 8.11 eV above the valence-band top, in a gap of 8.11 eV.", "It was relaxed in r²SCAN in supercells of 80 and 160 sites, and from r²SCAN's structure in HSE06 and in PBEsol in 80, each at that method's own lattice constants, in a uniform background charge. Its distances and stretching constants are given for the large supercell in r²SCAN, and for the small one in the other two.", "In each of those, force constants were calculated for the guest and its first neighbours, and for any far-moved or spin-bearing atoms and their neighbours, by moves of ±0.02 Å, with symmetry used for equivalent atoms. In r²SCAN's small supercell that was done for the nearest 17 atoms, out to about the second neighbours, and every method takes the outer ones' part from there. In r²SCAN's large supercell it was also done for 12 atoms at the ends of the bonds beyond those that the strain weakens most, and every method takes their part from there. HSE06 and PBEsol take the change from the small supercell to the large one from r²SCAN. Further out, to about 8 Å, the change in the force constants comes from the defect's strain and the pure crystal's third-order constants.", "Each phonon's rate of scattering is the T-matrix's, which holds to all orders for one defect in an endless crystal (after Mingo and others, 2010). It's averaged over the defect's orientations, multiplied by the concentration, and added to the phonon's other rates. A rate that is given for a frequency is a weighted mean over the phonons within about 12% of it, each scaled to it as the fourth power (or within about 20% and as the square, for the pure crystal's). So near a sharp resonance it can be far from the rate at that very frequency. Mass and bonds interfere, so their separate parts don't add up to the whole. A resonance here is a frequency at which one scattering channel's phase shift rises through an odd multiple of π/2, where that channel scatters as strongly as it can. It may be sharp or very broad, and is counted only if the shift goes on by at least 0.1π before it falls back. The shifts are found with the crystal's spectrum smoothed over about 0.2% of its highest frequency, so a resonance that needs a sharper feature of that spectrum, such as a flat band's edge, isn't counted. In 200 tests on coarser grids of frequencies and wavevectors, 96% gave the same result within 3%. In the others the lowest resonance moved by up to 60%, or was found on only one grid.", "The pure crystal was relaxed in each method, at 0 K and with no thermal expansion. HSE06's was relaxed in r²SCAN with the hybrid's change in the forces and stress added, as found in a supercell of 80 atoms.", "Its harmonic force constants come from moving each atom by ±0.02 Å, in r²SCAN in a supercell of 160 atoms. HSE06's and PBEsol's are those, plus the method's own difference from r²SCAN in 80 atoms. Each supercell has one k-point, away from Γ, and a cutoff of 420 eV. The dipoles' long-range part has VASP's Born charges in PBEsol, and the electronic permittivity in r²SCAN from our DFT code. It's multiplied by 1.01 in HSE06 and 0.92 in PBEsol, as fitted to their distant force constants.", "Its third- and fourth-order constants were fitted to the forces in small, randomly shaken supercells, in r²SCAN and in PBEsol. HSE06 has no fit of its own. It takes r²SCAN's, with the third order multiplied by 0.99, the ratio of the two methods' cubic forces in one shaken supercell.", "The conductivity is the lattice's alone, with three-phonon, four-phonon and natural isotope scattering, and is a mean over directions unless one is named. Relaxation times were summed over a mesh of 2,535 wavevectors, except in the three lowest branches, which our own script summed over 6,000 distinct ones that crowd towards Γ. There the three- and four-phonon rates are interpolated, with the three-phonon ones near Γ calculated on meshes two and four times as fine. For longer waves than were calculated, both are taken to fall as the square of the frequency. What the full solution of the Boltzmann equation adds to the relaxation times' result was taken from a mesh of 441 wavevectors, and the tunnelling between branches was added."], "known_error": "This method missed our pass mark against measurements at 300 K. For 11 impurities that give few free carriers, r²SCAN's added thermal resistivity is typically off by a factor of 1.6, either way, where the mark was 1.5. The worst three are off by 2.5 to 3, and the conductivity itself typically by 22%. Of 21 pairs of their samples that differ clearly, 15 are in the right order. A twelfth impurity gave no result. No oxide is in that check. It's much worse for dopants that give free carriers. For five in Si, 3C-SiC and GaN, the measured added resistivity is typically four times r²SCAN's, and can be far more, probably because the carriers' own scattering is left out. So these values aren't those of a crystal with that many free carriers. The change in the force constants is cut off beyond the nearest atoms, in every method alike. Against r²SCAN's own forces for a frozen sound wave, on ten dopants, that put the bonds' part of the scattering off by about 10% in the middle of the acoustic band, and by a typical factor of 1.5 (2.7 at worst) at the lowest frequencies tested, either way. Against published calculations of 12 defects, r²SCAN's added resistivity is within 40% for nine. For three shallow dopants it's about two to four times smaller than theirs, which we haven't explained."}, "results": {"r²SCAN": {"mean_conductivity_at_300_K_without_free_carriers_W_per_m_K": {"pure": 38.8, "1e17 per cm³": 38.8, "1e18 per cm³": 38.7, "1e19 per cm³": 37.2, "1e20 per cm³": 28.8, "1e21 per cm³": 15.0}, "defects_per_cm3_that_lower_it_by": {"a tenth": 2.6e+19, "half": 4.4e+20}, "with_1e20_defects_per_cm3": {"fall_at_300_K_percent": 26, "added_thermal_resistivity_at_300_K_m_K_per_kW": 9.0, "conductivity_at_300_K_with_part_of_the_scattering_W_per_m_K": {"the change of mass alone": 37.8, "the change of the bonds alone": 29.2}, "other_conductivities_W_per_m_K": {"across c, at 300 K": {"pure": 38.9, "with_defects": 29.0}, "along c, at 300 K": {"pure": 38.7, "with_defects": 28.2}, "at 200 K": {"pure": 76.0, "with_defects": 47.7}, "at 400 K": {"pure": 26.5, "with_defects": 21.4}, "at 600 K": {"pure": 16.7, "with_defects": 14.7}, "with boundaries that limit free paths to 20 nm, at 300 K": {"pure": 13.3, "with_defects": 10.3}, "with boundaries that limit free paths to 100 nm, at 300 K": {"pure": 22.5, "with_defects": 16.0}, "with boundaries that limit free paths to 1000 nm, at 300 K": {"pure": 32.2, "with_defects": 22.8}}, "below_which_half_of_the_heat_is_carried_by_relaxation_times_at_300_K": {"frequency_THz": {"pure": 5.1}, "free_path_nm": {"pure": 53}}, "mean_scattering_rates_of_phonons_at_300_K_per_ns": {"2 THz": {"by_the_defects": 1.2, "by_their_mass_alone": 0.022, "by_their_bonds_alone": 1.2, "in_the_pure_crystal": 33}, "3 THz": {"by_the_defects": 7.5, "by_their_mass_alone": 0.12, "by_their_bonds_alone": 7.0, "in_the_pure_crystal": 75}, "4 THz": {"by_the_defects": 37, "by_their_mass_alone": 0.41, "by_their_bonds_alone": 31, "in_the_pure_crystal": 130}, "6 THz": {"by_the_defects": 270, "by_their_mass_alone": 3.1, "by_their_bonds_alone": 240, "in_the_pure_crystal": 260}, "8 THz": {"by_the_defects": 220, "by_their_mass_alone": 11, "by_their_bonds_alone": 210, "in_the_pure_crystal": 360}, "12 THz": {"by_the_defects": 220, "by_their_mass_alone": 26, "by_their_bonds_alone": 220, "in_the_pure_crystal": 350}}}, "lowest_resonance": {"frequency_THz": 4.9}, "the_guest's_neighbours": [{"to": "2 Al", "distance_Å": 2.08, "stretching_constant_eV_per_Å2": 20.1}, {"to": "2 Al", "distance_Å": 2.16, "stretching_constant_eV_per_Å2": 14.5}], "O's_neighbours_in_the_pure_crystal": [{"to": "2 Al", "distance_Å": 1.85, "stretching_constant_eV_per_Å2": 6.7}, {"to": "2 Al", "distance_Å": 1.97, "stretching_constant_eV_per_Å2": 1.5}], "principal_stiffnesses_against_moving_that_atom_alone_eV_per_Å2": {"P": [13.8, 34.4, 47.2], "O in the pure crystal": [12.8, 19.9, 25.5]}}, "HSE06": {"mean_conductivity_at_300_K_without_free_carriers_W_per_m_K": {"pure": 36.7, "1e17 per cm³": 36.7, "1e18 per cm³": 36.5, "1e19 per cm³": 35.2, "1e20 per cm³": 27.4, "1e21 per cm³": 14.3}, "defects_per_cm3_that_lower_it_by": {"a tenth": 2.8e+19, "half": 4.6e+20}, "with_1e20_defects_per_cm3": {"fall_at_300_K_percent": 25, "added_thermal_resistivity_at_300_K_m_K_per_kW": 9.2, "conductivity_at_300_K_with_part_of_the_scattering_W_per_m_K": {"the change of mass alone": 35.8, "the change of the bonds alone": 27.8}, "other_conductivities_W_per_m_K": {"across c, at 300 K": {"pure": 36.7, "with_defects": 27.7}, "along c, at 300 K": {"pure": 36.6, "with_defects": 26.9}, "at 200 K": {"pure": 71.3, "with_defects": 45.1}, "at 400 K": {"pure": 25.2, "with_defects": 20.4}, "at 600 K": {"pure": 15.9, "with_defects": 14.0}, "with boundaries that limit free paths to 20 nm, at 300 K": {"pure": 12.9, "with_defects": 10.1}, "with boundaries that limit free paths to 100 nm, at 300 K": {"pure": 21.5, "with_defects": 15.5}, "with boundaries that limit free paths to 1000 nm, at 300 K": {"pure": 30.5, "with_defects": 21.8}}, "below_which_half_of_the_heat_is_carried_by_relaxation_times_at_300_K": {"frequency_THz": {"pure": 5.1}, "free_path_nm": {"pure": 51}}, "mean_scattering_rates_of_phonons_at_300_K_per_ns": {"2 THz": {"by_the_defects": 1.4, "by_their_mass_alone": 0.023, "by_their_bonds_alone": 1.3, "in_the_pure_crystal": 35}, "3 THz": {"by_the_defects": 8.4, "by_their_mass_alone": 0.12, "by_their_bonds_alone": 7.8, "in_the_pure_crystal": 80}, "4 THz": {"by_the_defects": 43, "by_their_mass_alone": 0.43, "by_their_bonds_alone": 35, "in_the_pure_crystal": 140}, "6 THz": {"by_the_defects": 270, "by_their_mass_alone": 3.2, "by_their_bonds_alone": 240, "in_the_pure_crystal": 280}, "8 THz": {"by_the_defects": 220, "by_their_mass_alone": 11, "by_their_bonds_alone": 210, "in_the_pure_crystal": 380}, "12 THz": {"by_the_defects": 230, "by_their_mass_alone": 26, "by_their_bonds_alone": 230, "in_the_pure_crystal": 380}}}, "lowest_resonance": {"frequency_THz": 4.8}, "the_guest's_neighbours": [{"to": "2 Al", "distance_Å": 2.08, "stretching_constant_eV_per_Å2": 20.2}, {"to": "2 Al", "distance_Å": 2.16, "stretching_constant_eV_per_Å2": 14.6}], "O's_neighbours_in_the_pure_crystal": [{"to": "2 Al", "distance_Å": 1.85, "stretching_constant_eV_per_Å2": 6.4}, {"to": "2 Al", "distance_Å": 1.97, "stretching_constant_eV_per_Å2": 1.4}], "principal_stiffnesses_against_moving_that_atom_alone_eV_per_Å2": {"P": [13.7, 33.9, 46.4], "O in the pure crystal": [12.7, 19.8, 25.4]}}, "PBEsol": {"mean_conductivity_at_300_K_without_free_carriers_W_per_m_K": {"pure": 35.9, "1e17 per cm³": 35.9, "1e18 per cm³": 35.8, "1e19 per cm³": 34.4, "1e20 per cm³": 26.8, "1e21 per cm³": 14.0}, "defects_per_cm3_that_lower_it_by": {"a tenth": 2.8e+19, "half": 4.6e+20}, "with_1e20_defects_per_cm3": {"fall_at_300_K_percent": 25, "added_thermal_resistivity_at_300_K_m_K_per_kW": 9.4, "conductivity_at_300_K_with_part_of_the_scattering_W_per_m_K": {"the change of mass alone": 35.0, "the change of the bonds alone": 27.3}, "other_conductivities_W_per_m_K": {"across c, at 300 K": {"pure": 36.1, "with_defects": 27.2}, "along c, at 300 K": {"pure": 35.5, "with_defects": 26.1}, "at 200 K": {"pure": 69.5, "with_defects": 44.1}, "at 400 K": {"pure": 24.7, "with_defects": 20.0}, "at 600 K": {"pure": 15.6, "with_defects": 13.7}, "with boundaries that limit free paths to 20 nm, at 300 K": {"pure": 12.7, "with_defects": 9.93}, "with boundaries that limit free paths to 100 nm, at 300 K": {"pure": 21.2, "with_defects": 15.2}, "with boundaries that limit free paths to 1000 nm, at 300 K": {"pure": 29.9, "with_defects": 21.5}}, "below_which_half_of_the_heat_is_carried_by_relaxation_times_at_300_K": {"frequency_THz": {"pure": 5.0}, "free_path_nm": {"pure": 49}}, "mean_scattering_rates_of_phonons_at_300_K_per_ns": {"2 THz": {"by_the_defects": 1.3, "by_their_mass_alone": 0.025, "by_their_bonds_alone": 1.3, "in_the_pure_crystal": 36}, "3 THz": {"by_the_defects": 8.4, "by_their_mass_alone": 0.14, "by_their_bonds_alone": 7.5, "in_the_pure_crystal": 81}, "4 THz": {"by_the_defects": 49, "by_their_mass_alone": 0.49, "by_their_bonds_alone": 33, "in_the_pure_crystal": 140}, "6 THz": {"by_the_defects": 260, "by_their_mass_alone": 4.1, "by_their_bonds_alone": 240, "in_the_pure_crystal": 280}, "8 THz": {"by_the_defects": 210, "by_their_mass_alone": 14, "by_their_bonds_alone": 200, "in_the_pure_crystal": 360}, "12 THz": {"by_the_defects": 220, "by_their_mass_alone": 27, "by_their_bonds_alone": 220, "in_the_pure_crystal": 380}}}, "lowest_resonance": {"frequency_THz": 4.7}, "the_guest's_neighbours": [{"to": "2 Al", "distance_Å": 2.09, "stretching_constant_eV_per_Å2": 19.5}, {"to": "2 Al", "distance_Å": 2.17, "stretching_constant_eV_per_Å2": 13.8}], "O's_neighbours_in_the_pure_crystal": [{"to": "2 Al", "distance_Å": 1.86, "stretching_constant_eV_per_Å2": 6.4}, {"to": "2 Al", "distance_Å": 1.97, "stretching_constant_eV_per_Å2": 1.6}], "principal_stiffnesses_against_moving_that_atom_alone_eV_per_Å2": {"P": [12.2, 31.7, 44.0], "O in the pure crystal": [11.6, 18.5, 23.9]}}}, "agreement": "At 300 K, 1e20 of these defects per cm³ lower the mean conductivity by 26% in r²SCAN, 25% in HSE06 and 25% in PBEsol. So the methods agree closely on the added resistivity, whose largest value is 1.04 times the smallest. Beside that of the O that it replaces, the guest's mean stiffness is 64% higher in r²SCAN, 62% higher in HSE06 and 62% higher in PBEsol. In every method the change of the bonds alone scatters more than that of mass. The lowest resonance is at 4.9 THz in r²SCAN, 4.8 THz in HSE06 and 4.7 THz in PBEsol.", "structure": {"host": {"cell_in_Å": {"r²SCAN": {"a": 4.754, "c": 12.98}, "HSE06": {"a": 4.751, "c": 12.973}, "PBEsol": {"a": 4.773, "c": 13.008}}, "sites_in_r²SCAN": [["Al", "12c", 0.0, 0.0, 0.1482], ["O", "18e", 0.3063, 0.0, 0.25]], "starting_structure": "a measured one from the Crystallography Open Database"}, "the_guest's_place_in_r²SCAN_as_fractions_of_the_cell": [0.333, 0.0, 0.25], "nearby_atoms_in_r²SCAN_in_Å_from_the_guest_with_x_along_a_and_y_in_the_plane_of_a_and_b": [["P", 0.0, 0.0, 0.0], ["Al", 0.96, 1.6, -0.92], ["Al", 0.96, -1.6, 0.92], ["Al", -1.63, 0.08, -1.42], ["Al", -1.63, -0.08, 1.42], ["O", -2.42, 1.32, -0.02], ["O", -2.42, -1.32, 0.02], ["O", 1.62, 0.17, -2.27], ["O", 1.62, -0.17, 2.27], ["O", -0.68, 1.45, -2.3], ["O", -0.68, -1.45, 2.3], ["O", -0.91, -1.51, -2.24], ["O", -0.91, 1.51, 2.24], ["O", 2.58, -1.31, 0.04], ["O", 2.58, 1.31, -0.04], ["O", 0.07, 2.97, -0.03], ["O", 0.07, -2.97, 0.03]]}, "notes": {"on all the methods": ["These values are for this defect alone, spread at random, with no clusters or precipitates. The higher concentrations may be far more than the crystal can dissolve.", "A charged defect comes with free carriers or with other defects that balance its charge, and their own scattering is left out, as is any heat that carriers conduct. For a shallow dopant, the free carriers can scatter more than the dopant does.", "The charge's pull on the ions is included only within the supercell. In 16 tests in r²SCAN, carrying it on to 11 Å by Coulomb's law typically raised the added resistivity by about 10% (from −4 to +21%), so it's probably a little low here, unless other charges screen that pull. The rates at the lowest frequencies typically rose by half, and at most nearly threefold, while some others fell. In 56 more tests it moved the lowest resonance by over 10% in about a tenth, and at most by a factor of two.", "Spin–orbit coupling is left out.", "In r²SCAN, the added resistivity at 1e20 per cm³ changes by 0.31% without the finest mesh of wavevectors, by relaxation times, and by 12% if the second neighbours' own force constants come from the strain alone.", "One of the pure crystal's shear moduli can be found from its long waves in two ways, which elasticity requires to agree. As speeds of sound, they differ by 7% in r²SCAN, probably from errors in the supercell's most distant force constants. ", "The pure crystal's own force constants and scattering rates were calculated once beforehand, in 304 core-hours, which the runs below leave out.", "VASP prints its BRMIX warning once in a charged cell's first, rough run, since that starts from neutral atoms' density. That one is harmless."]}, "run_times": ["r²SCAN relaxation in VASP, 2 runs (80 to 160 atoms): 358 to 621 s each on 16 vCPUs (AMD EPYC).", "r²SCAN force constants in VASP, 6 runs (80 to 160 atoms): 795 to 2,095 s each on 16 vCPUs (AMD EPYC, Intel Xeon).", "the change in the force constants, and the supercell's stability, 5 runs: 2 to 3 s each on 4 vCPUs (AMD EPYC, Intel Xeon).", "the T-matrix, and the Boltzmann equation in phono3py, 3 runs: 195 to 249 s each on 16 vCPUs (AMD EPYC, Intel Xeon).", "the scattering's phase shifts, for any resonances, 3 runs: 66 to 102 s each on 16 vCPUs (AMD EPYC).", "HSE06 relaxation in VASP (80 atoms): 587 s on 16 vCPUs (AMD EPYC).", "HSE06 force constants in VASP (80 atoms): 3,434 s on 16 vCPUs (AMD EPYC).", "PBEsol relaxation in VASP (80 atoms): 116 s on 16 vCPUs (AMD EPYC).", "PBEsol force constants in VASP (80 atoms): 320 s on 16 vCPUs (AMD EPYC)."]}